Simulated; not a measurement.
{"material": "amorphous SiO₂/largely crystalline HfO₂ with an oxide layer of 50% Al and 50% Sn", "family": "dipole layers between amorphous silica and largely crystalline hafnia", "design": {"dopant": "Al", "codopant": "Sn", "share": 50}, "added_cations_1e14_per_cm2": {"Al": 3.63, "Sn": 3.63}, "method": "Learned potentials made this structure. NEP89 quenched the two films, and PET-MAD relaxed them, and then, with every mass set to 25 u, melted the middle of the stack at 5000 K, held it at 3200 K for 4.5 ps, cooled it to 1400 K in 9 ps and then to 100 K, and relaxed it. r²SCAN at 500 eV (PAW, Γ point, dipole correction) then relaxed it for up to 12 steps, towards 0.12 eV/Å. Atoms tagged 0 stayed where the potentials put them, and those tagged 2 moved as one body. The undoped stacks' and crystalline oxides' values were calculated beforehand in the DFT code, with the same PAW files. A threshold shift is the vacuum step of a blank, which is the same stack with a layer of HfO₂, less this stack's.", "check_against_measurements": "This method missed its check: for six elements, differences between mean shifts were 0.32 V off, where 0.25 was allowed and predicting no change gives 0.44. That supports a large change's direction, and not its size. The other quantities are unchecked. Measured with Al alone, in other stacks: +40 mV for each 10¹⁴/cm² (Suarez-Segovia et al., IEEE Electron Device Letters), and +0.12 V for 0.56 nm of its oxide (Zheng et al., IEEE Transactions on Electron Devices, 2022). No measured shift was compared for Sn.", "limits": "There is no silicon channel, gate metal or fixed charge, and the layer was put at the interface by hand. The potentials have no explicit long-range electrostatics. PET-MAD's energies favour large dipoles more than r²SCAN's do, so it probably exaggerates differences between layers. The slab's free faces can set its gap. The melt's height is fixed by an assumed volume for each oxide, which the added thickness mostly repeats.", "note": "This is one small glass. Its step scatters from glass to glass by 0.6 to 1.2 V, depending on the layer, so only the mean of many is a prediction. A state's shares are as the DFT code divides it among the atoms, and another division would give other shares.", "zero_of_the_shifts": "The blank only adds HfO₂ to HfO₂, which should shift nothing, yet its vacuum step lies 0.26 ± 0.05 V from that of the stack with no layer, for an unknown cause. So the zero of these shifts is unsure by about that much, and those from the blank were mostly more negative than the measured ones.", "threshold_shift_of_all_cells_V": {"mean": 0.034, "standard_error": 0.079, "cells": 118, "mean_from_the_stack_with_no_layer": 0.298}, "r2SCAN": {"vacuum_step_hafnia_less_silica_eV": -2.098, "slab_gap_eV": 3.615, "highest_filled_state_shares": {"O": 0.96, "Si": 0.02, "Hf": 0.01, "Sn": 0.0, "Al": 0.01}, "lowest_empty_state_shares": {"O": 0.57, "Si": 0.04, "Hf": 0.04, "Sn": 0.33, "Al": 0.01}, "threshold_shift_V": 0.307, "largest_force_left_eV_per_angstrom": 0.641, "dopants": {"Al": {"effective_coordination_number": 4.28, "oxygen_bond_angstrom": 1.82, "share_of_its_oxygens_on_Si": 0.47, "share_of_its_oxygens_on_Hf": 0.59}, "Sn": {"effective_coordination_number": 4.76, "oxygen_bond_angstrom": 2.008, "share_of_its_oxygens_on_Si": 0.58, "share_of_its_oxygens_on_Hf": 0.47}}, "Si_O_Si_bridges": 40, "oxygens_on_one_Si": 16, "O_O_bonds": 0}, "structure_from_the_learned_potentials": {"cell_angstrom": [10.5, 10.5, 29.0], "elements": "O O Si O Si O Si O O O O Si O Si O O Si O O O O O O Si O O O O Si O O O Si Si Si O O Si O O Si O Si O O Si Si O O Si O Si Si O Si Si O O O O O O O O O O O Si O O Si Si Hf O O Hf O Hf Hf O O O O O O Hf O Hf O O O O O Hf Hf O Hf Hf O O Hf Hf O O Hf Hf Hf O O Hf O Hf O O O O O O Hf Hf O O O Hf O Hf O O O O O O O O O O O O Hf O O O Hf Hf Sn O O O Sn Al Al Al Sn Sn O O O O O O O Al O O O O", "tags": "1110001100010010101011111100111101111010010011000101000010111001101101012222221122122222112122221221112112112121112222121212112111211111211211211111111111111111111111", "positions_angstrom": [[7.05, 2.95, 10.438], [3.599, 5.897, 9.919], [1.016, 7.081, 11.405], [10.055, 2.446, 9.04], [4.059, 4.326, 6.09], [10.076, 6.903, 7.882], [4.942, 6.54, 10.613], [6.489, 10.28, 11.298], [9.13, 8.247, 6.004], [6.52, 6.773, 7.845], [8.006, 0.011, 5.936], [5.073, 0.545, 11.568], [5.602, 4.932, 6.025], [1.937, 6.441, 5.783], [1.308, 7.472, 9.845], [5.473, 0.71, 6.673], [5.114, 7.578, 13.685], [7.048, 4.171, 8.077], [7.519, 6.348, 12.252], [9.766, 10.467, 7.789], [8.946, 0.32, 10.258], [5.433, 7.877, 9.826], [1.919, 1.691, 10.132], [3.432, 1.723, 9.475], [5.983, 5.322, 10.344], [9.938, 6.816, 11.522], [3.003, 5.303, 5.244], [2.064, 6.485, 7.408], [8.078, 10.474, 11.602], [3.702, 7.688, 14.501], [1.588, 4.197, 9.269], [4.76, 6.964, 12.179], [3.913, 1.186, 6.517], [8.484, 6.526, 10.937], [7.138, 4.344, 9.701], [3.958, 3.242, 9.711], [1.482, 8.185, 12.48], [9.46, 9.825, 6.299], [8.509, 5.18, 10.033], [7.665, 1.368, 8.13], [1.809, 9.397, 6.04], [8.016, 7.75, 9.945], [6.841, 5.403, 7.022], [6.835, 9.361, 8.049], [8.526, 9.337, 12.63], [0.843, 2.894, 9.885], [6.793, 7.977, 8.904], [0.389, 10.054, 5.515], [3.007, 0.001, 5.807], [5.82, 3.622, 15.413], [3.948, 2.685, 5.798], [3.192, 4.55, 9.125], [1.074, 7.456, 8.243], [0.328, 6.162, 5.478], [9.141, 1.09, 8.805], [9.542, 6.713, 6.356], [5.404, 1.891, 12.398], [3.537, 4.511, 7.571], [4.802, 3.584, 18.954], [6.124, 4.118, 13.87], [1.737, 5.67, 11.872], [3.166, 1.264, 7.962], [1.465, 8.93, 7.603], [0.358, 3.375, 11.38], [3.713, 10.474, 12.284], [2.218, 7.992, 5.278], [2.725, 3.285, 12.664], [7.339, 5.269, 13.479], [8.254, 5.712, 6.242], [4.544, 0.747, 10.039], [6.946, 0.243, 7.179], [1.431, 4.194, 12.398], [9.87, 8.787, 23.318], [2.866, 2.29, 21.749], [8.115, 4.694, 23.745], [8.118, 0.879, 22.23], [9.864, 2.292, 21.746], [4.617, 0.879, 22.233], [4.352, 1.158, 16.6], [9.049, 1.019, 17.341], [2.866, 7.537, 21.733], [1.118, 9.931, 23.75], [10.49, 9.91, 18.555], [8.121, 9.936, 23.751], [9.868, 5.01, 21.93], [6.368, 8.788, 23.322], [6.366, 10.264, 21.941], [1.119, 6.125, 22.213], [9.01, 5.247, 17.146], [7.305, 4.014, 19.135], [4.614, 9.935, 23.756], [1.969, 8.324, 19.307], [9.873, 7.538, 21.73], [2.868, 3.543, 23.331], [6.367, 3.546, 23.326], [8.115, 2.25, 23.702], [2.888, 2.566, 19.702], [9.866, 3.544, 23.328], [9.869, 10.264, 21.934], [6.254, 4.7, 16.577], [6.637, 7.891, 19.719], [2.937, 4.173, 17.137], [4.619, 2.248, 23.706], [6.17, 6.478, 14.405], [9.226, 4.892, 19.074], [1.118, 0.878, 22.228], [9.844, 1.264, 19.191], [0.654, 6.208, 19.906], [1.118, 7.489, 23.689], [10.135, 8.148, 19.535], [1.118, 4.688, 23.746], [10.261, 4.819, 15.51], [2.319, 4.364, 19.166], [8.228, 8.951, 19.746], [6.368, 5.011, 21.925], [8.12, 7.495, 23.684], [6.363, 2.29, 21.746], [2.869, 5.008, 21.932], [2.754, 6.424, 19.375], [8.118, 6.128, 22.211], [10.145, 3.194, 19.017], [4.619, 4.692, 23.747], [8.199, 6.333, 20.13], [2.867, 8.786, 23.321], [3.279, 6.101, 17.533], [9.643, 9.428, 16.642], [1.113, 2.245, 23.703], [4.766, 6.083, 19.989], [0.712, 9.237, 15.506], [5.984, 1.174, 17.868], [6.37, 7.541, 21.732], [3.379, 0.873, 14.936], [1.424, 1.099, 20.018], [4.909, 8.884, 19.688], [8.058, 1.219, 20.085], [0.672, 1.151, 13.2], [4.621, 7.494, 23.684], [6.495, 6.683, 18.054], [6.304, 2.156, 19.476], [2.868, 10.262, 21.937], [9.634, 7.682, 17.737], [4.423, 1.142, 20.103], [4.618, 6.127, 22.211], [3.285, 9.827, 19.315], [7.415, 6.4, 16.255], [8.145, 8.159, 15.64], [3.632, 10.044, 17.461], [5.973, 8.94, 13.815], [9.708, 2.488, 13.234], [5.829, 5.051, 18.71], [7.674, 9.189, 14.185], [6.902, 2.741, 12.159], [1.756, 7.961, 14.43], [2.639, 1.35, 13.224], [8.167, 3.92, 12.72], [0.826, 6.387, 15.089], [1.185, 3.935, 16.493], [2.966, 2.112, 17.748], [9.225, 2.805, 15.153], [6.506, 2.157, 15.582], [0.404, 4.131, 13.655], [8.173, 1.581, 15.902], [8.409, 5.505, 14.691], [8.367, 0.01, 15.154], [8.158, 1.422, 12.473], [4.256, 3.344, 15.787]]}, "structure_after_r2SCAN": {"cell_angstrom": [10.5, 10.5, 29.0], "elements": "O O Si O Si O Si O O O O Si O Si O O Si O O O O O O Si O O O O Si O O O Si Si Si O O Si O O Si O Si O O Si Si O O Si O Si Si O Si Si O O O O O O O O O O O Si O O Si Si Hf O O Hf O Hf Hf O O O O O O Hf O Hf O O O O O Hf Hf O Hf Hf O O Hf Hf O O Hf Hf Hf O O Hf O Hf O O O O O O Hf Hf O O O Hf O Hf O O O O O O O O O O O O Hf O O O Hf Hf Sn O O O Sn Al Al Al Sn Sn O O O O O O O Al O O O O", "tags": "1110001100010010101011111100111101111010010011000101000010111001101101012222221122122222112122221221112112112121112222121212112111211111211211211111111111111111111111", "positions_angstrom": [[7.131, 2.973, 10.433], [3.644, 5.872, 9.937], [1.085, 7.076, 11.374], [10.055, 2.446, 9.04], [4.059, 4.326, 6.09], [10.076, 6.903, 7.882], [4.991, 6.52, 10.622], [6.519, 10.264, 11.316], [9.13, 8.247, 6.004], [6.52, 6.773, 7.845], [8.006, 0.011, 5.936], [5.114, 0.552, 11.569], [5.602, 4.932, 6.025], [1.937, 6.441, 5.783], [1.375, 7.467, 9.826], [5.473, 0.71, 6.673], [5.259, 7.567, 13.677], [7.048, 4.171, 8.077], [7.611, 6.407, 12.138], [9.766, 10.467, 7.789], [8.954, 0.338, 10.27], [5.456, 7.868, 9.843], [1.929, 1.68, 10.13], [3.443, 1.704, 9.474], [6.041, 5.32, 10.339], [10.003, 6.86, 11.468], [3.003, 5.303, 5.244], [2.064, 6.485, 7.408], [8.101, 10.505, 11.625], [3.849, 7.679, 14.497], [1.621, 4.185, 9.272], [4.857, 6.945, 12.193], [3.913, 1.186, 6.517], [8.575, 6.57, 10.83], [7.192, 4.358, 9.684], [3.991, 3.216, 9.699], [1.589, 8.175, 12.436], [9.46, 9.825, 6.299], [8.569, 5.212, 9.95], [7.665, 1.368, 8.13], [1.809, 9.397, 6.04], [8.073, 7.794, 9.878], [6.841, 5.403, 7.022], [6.835, 9.361, 8.049], [8.598, 9.412, 12.686], [0.854, 2.886, 9.87], [6.793, 7.977, 8.904], [0.389, 10.054, 5.515], [3.007, 0.001, 5.807], [5.934, 3.758, 15.072], [3.948, 2.685, 5.798], [3.226, 4.531, 9.13], [1.074, 7.456, 8.243], [0.328, 6.162, 5.478], [9.141, 1.09, 8.805], [9.542, 6.713, 6.356], [5.44, 1.928, 12.334], [3.537, 4.511, 7.571], [5.416, 3.659, 19.241], [6.276, 4.211, 13.519], [1.753, 5.651, 11.866], [3.166, 1.264, 7.962], [1.465, 8.93, 7.603], [0.374, 3.366, 11.356], [3.79, 10.454, 12.354], [2.218, 7.992, 5.278], [2.788, 3.265, 12.534], [7.595, 5.301, 13.313], [8.254, 5.712, 6.242], [4.525, 0.705, 10.06], [6.946, 0.243, 7.179], [1.469, 4.157, 12.336], [10.394, 8.864, 23.132], [3.39, 2.366, 21.563], [8.639, 4.77, 23.559], [8.642, 0.956, 22.044], [10.388, 2.368, 21.56], [5.141, 0.956, 22.047], [4.71, 1.384, 16.283], [9.467, 1.168, 17.244], [3.39, 7.614, 21.547], [1.642, 10.008, 23.564], [10.901, 10.019, 18.389], [8.645, 10.012, 23.565], [10.392, 5.087, 21.744], [6.892, 8.865, 23.136], [6.89, 10.341, 21.755], [1.644, 6.202, 22.027], [9.263, 5.346, 17.031], [7.871, 4.047, 19.074], [5.138, 10.012, 23.57], [2.362, 8.535, 19.207], [10.397, 7.614, 21.544], [3.392, 3.62, 23.145], [6.891, 3.623, 23.14], [8.64, 2.326, 23.516], [3.519, 2.791, 19.535], [10.39, 3.62, 23.142], [10.393, 10.341, 21.748], [6.661, 4.588, 16.25], [7.016, 7.977, 19.526], [3.118, 4.453, 16.87], [5.143, 2.324, 23.52], [6.336, 6.476, 14.37], [9.801, 5.072, 18.909], [1.642, 0.955, 22.042], [10.378, 1.411, 18.975], [1.14, 6.316, 19.682], [1.642, 7.566, 23.503], [10.594, 8.295, 19.373], [1.642, 4.764, 23.56], [10.432, 4.81, 15.439], [2.936, 4.578, 18.974], [8.606, 9.03, 19.489], [6.892, 5.088, 21.739], [8.645, 7.572, 23.498], [6.887, 2.367, 21.56], [3.394, 5.084, 21.746], [3.214, 6.667, 19.168], [8.642, 6.205, 22.025], [10.673, 3.356, 18.968], [5.143, 4.769, 23.561], [8.635, 6.39, 19.961], [3.392, 8.863, 23.135], [3.444, 6.397, 17.284], [9.853, 9.526, 16.569], [1.638, 2.321, 23.517], [5.244, 6.21, 19.887], [0.859, 9.268, 15.361], [6.763, 1.552, 17.442], [6.894, 7.617, 21.546], [3.404, 1.128, 14.915], [2.051, 1.165, 19.758], [5.254, 8.904, 19.488], [8.615, 1.279, 19.927], [0.696, 1.148, 13.227], [5.145, 7.571, 23.498], [6.83, 6.608, 17.965], [6.914, 2.204, 19.307], [3.392, 10.339, 21.751], [10.108, 7.741, 17.619], [5.005, 1.195, 19.881], [5.142, 6.203, 22.026], [3.698, 10.04, 19.159], [7.618, 6.368, 16.106], [8.335, 8.182, 15.646], [4.188, 10.319, 17.337], [6.085, 8.945, 13.858], [9.71, 2.452, 13.309], [6.403, 5.111, 18.982], [7.769, 9.253, 14.247], [6.937, 2.814, 12.15], [1.917, 7.943, 14.364], [2.653, 1.363, 13.145], [8.383, 3.944, 12.618], [1.131, 6.302, 15.043], [1.317, 3.973, 16.542], [3.605, 2.488, 17.56], [9.148, 2.859, 15.193], [6.402, 2.188, 15.171], [0.538, 4.02, 13.661], [8.053, 1.648, 16.106], [8.671, 5.616, 14.506], [8.333, 0.078, 15.296], [8.154, 1.451, 12.493], [4.352, 3.748, 15.405]]}, "run_times": ["melt and quench of 2 cells with the learned potential PET-MAD, 64 runs (166 atoms): 2,218 to 4,771 s each on 4 vCPUs (AMD EPYC, Intel Xeon).", "r²SCAN relaxation, 128 runs (166 atoms): 93 to 1,556 s each on 16 vCPUs (AMD EPYC, Intel Xeon).", "HSE06 single point, 4 runs (166 atoms): 420 to 564 s each on 16 vCPUs (AMD EPYC)."]}